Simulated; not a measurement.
{"formula": "EuSO4", "space_group": "Pnma", "property": "electric field gradients and quadrupole couplings", "method": {"name": "r²SCAN", "program": "dft", "known_error": "In our tests on 74 crystals, none a known magnet or with a U, 83 quadrupole couplings lay typically 10% from the measured ones, but small ones can be far off, and in four salts with nearly degenerate d orbitals Fe's Mössbauer splittings were mostly 1.6 to 3 times too large."}, "notes": ["The gradients are for atoms at rest. Vzz is the tensor's principal value of largest size. A coupling is the size of eQVzz/h, for the isotope's tabulated quadrupole moment Q (Stone, IAEA, INDC(NDS)-0833, 2021). A site's number counts its element's sites in the structure's order.", "Spin–orbit coupling is left out, which can move the gradients at and beside Eu. In our tests it moved some heavy elements' by next to nothing, and Bi's in Bi₂Se₃ by over half.", "We haven't compared a gradient at Eu with measurement, so the known error doesn't cover it.", "The gradients are those of the magnetic state, whose order, uneven filling of the orbitals or slight distortion can give a site a gradient or an asymmetry that the structure's symmetry forbids. Where it makes a site's atoms differ, the largest is given. An NQR line leaves out the hyperfine field of that order, which would split it.", "The remaining notes are on the crystal's structure and ground state.", "r²SCAN can make the volume of a compound of divalent Eu 5% too small.", "Going by its formulas, the lowest mixture of competing phases holds more trivalent Eu than the crystal does. r²SCAN binds that ion too weakly, and so puts the crystal too low against that mixture, by up to about 100 meV per atom.", "r²SCAN puts europium's filled 4f states too high, so the real gap may be much wider than r²SCAN's.", "r²SCAN can choose the wrong magnetic order, or give one to a crystal that really has none."], "caution": "Some of these results are doubtful; see the notes after them.", "values": {"sites": {"Eu": {"Vzz_1e21_V_per_m2": 9.56, "asymmetry": 0.8, "isotope": "151Eu", "quadrupole_coupling_size_MHz": 209, "highest_NQR_line_MHz": 57.1}, "S": {"Vzz_1e21_V_per_m2": -0.59, "asymmetry": 0.91, "isotope": "33S", "quadrupole_coupling_size_MHz": 0.993, "highest_NQR_line_MHz": 0.561}, "O1": {"Vzz_1e21_V_per_m2": 13.0, "asymmetry": 0.0, "Vzz_axis": "towards a neighbouring S", "isotope": "17O", "quadrupole_coupling_size_MHz": 8.06, "highest_NQR_line_MHz": 2.42}, "O2": {"Vzz_1e21_V_per_m2": 13.1, "asymmetry": 0.01, "Vzz_axis": "towards a neighbouring S", "isotope": "17O", "quadrupole_coupling_size_MHz": 8.14, "highest_NQR_line_MHz": 2.44}, "O3": {"Vzz_1e21_V_per_m2": 12.9, "asymmetry": 0.02, "Vzz_axis": "towards a neighbouring S", "isotope": "17O", "quadrupole_coupling_size_MHz": 8.0, "highest_NQR_line_MHz": 2.4}}}, "structure": {"cell": {"a": 8.35, "b": 5.353, "c": 6.881}, "sites": [["Eu", "4c", 0.184, 0.25, 0.1569], ["S", "4c", 0.0632, 0.25, 0.6842], ["O", "4c", 0.1961, 0.25, 0.5424], ["O", "4c", 0.406, 0.25, 0.9099], ["O", "8d", 0.0783, 0.0248, 0.8107]], "relaxed_in": "r²SCAN", "starting_structure": "a calculated one from the Materials Project"}, "ground_state": {"method": "r²SCAN", "program": "dft", "energy_above_hull_meV_per_atom": 0, "magnetic_order": "ferromagnetic", "kind_of_order_is_decided_in_this_method": false}, "notes_on_the_results": {"notes": ["By Löwdin's projections, O1's p orbital along the axis of Vzz holds 1.44 electrons, and the two across it 1.77 each on average; O2's p orbital along the axis of Vzz holds 1.45 electrons, and the two across it 1.77 each on average; O3's p orbital along the axis of Vzz holds 1.44 electrons, and the two across it 1.77 each on average. These counts move charge from anions to cations, so they compare only between sites with like neighbours, and to about 0.03 electron. In our tests such counts followed large changes of a gradient, but not always those of about 10%.", "Where the asymmetry is near 1, Vzz's sign and axis say little.", "The remaining notes are on the crystal's structure and ground state.", "The magnetic order is undecided, since the lowest states are too close to rank with confidence.", "The gap depends on the order: in r²SCAN and on the same k-points, another state, with a net moment of 3.5 μB per formula unit, has a gap that is 0.09 eV wider."]}, "run_times": {"this_property": ["r²SCAN single point with electric field gradients (24 atoms, 120 k-points, spin-polarised): 27 s on 16 vCPUs (AMD EPYC).", "r²SCAN single point (24 atoms, 120 k-points, spin-polarised): 44 s on 16 vCPUs (AMD EPYC).", "Together these used 19 vCPU-minutes."]}}